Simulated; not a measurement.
{"material": "amorphous LaSmO₃ on GaN", "family": "amorphous insulators on GaN and silicon carbide", "design": {"channel": "GaN", "host": "Sm", "guest": "La", "share": 0.5, "nitrogen": 0}, "what": "band alignment of amorphous LaSmO₃ on GaN(0001)", "method": "The line-up is the mean of 10 stacks in r²SCAN, and the insulator's edges are the median of 6 vibrating cells in dielectric-dependent PBE0. All were quenched with the learned potential PET-MAD. The channel's edges are HSE06's, with spin–orbit coupling. The code is our DFT code, but for the channel's lattice and spin–orbit shift and the permittivity, which are VASP's. The interfaces are abrupt, with no interlayer. A stack has a gap if r²SCAN gives it over 0.3 eV at its one k-point. The others are averaged in, and the barriers are unsound if they are the majority. The optical permittivity is from r²SCAN in VASP.", "check_against_measurements": {"summary": "Barriers for holes were compared with 18 photoemission values from three groups, mostly of simple oxides on GaN. A change of insulator within one group's values was 0.63 eV off, against 1.03 eV for predicting no change, but among the metal oxides alone it was hardly better than predicting no change. Barriers for electrons failed the same check (1.6 eV off, no better than no change), and oxynitrides, the interface's own dipole and the other properties are unchecked.", "properties": {"barrier for holes": {"bar": "missed, with an error in a change of 0.63 eV, where 0.5 was allowed and predicting no change gives 1.03", "least_change_taken_as_resolved": "0.65 eV"}}, "failed": {"barrier for electrons": "an error in a change of 1.63 eV, against a bar of 0.50 and 1.60 for predicting no change"}}, "known_limit": "Against 12 measured cases on GaN and SiC, ten of this method's conduction edges were within about 0.8 eV, as often high as low. MgO's was about 3 eV too low, and that of an oxide of Al and Ti 1.5 eV too high. So a change in the barrier for electrons between insulators was no better than predicting none. Where our DFT code holds a lanthanide's 4f shell in the core, it uses pslibrary's PAW files with an added f projector. That projector was set by agreement with VASP, so a repeat in VASP isn't wholly independent.", "caveats": ["The learned potential treated Sm as Y. DFT has Sm with its 4f shell in the core, so the edges leave out any 4f levels.", "By our own rule, a cell is partly crystallised if its cations' strongest Bragg peak is over half a perfect crystal's. Glassy ones have 0.15 to 0.4 of it, and some lie between.", "The hybrid's gaps of these glasses can miss those of real films by about 2 eV either way. Silica's is 9.9 eV against a measured 8.9 (Afanas'ev and Stesmans, 2000), and MgO's barriers on GaN are 2.3 eV for holes and 0.1 for electrons, against a measured 1.2 and 2.8 (Supardan and colleagues, 2019)."], "against_photoemission": "This very pair wasn't compared. In the check's La₂O₃ on GaN, the barrier for holes is 0.97 eV below one group's measured value. This design may miss by another amount.", "percent_of_stacks_with_a_gap": 100.0, "channel_gap_ev": 3.154, "values": {"electron_barrier_ev": 1.788, "hole_barrier_ev": 0.347, "insulator_gap_ev": 5.289, "density_g_cm3": 6.449, "optical_permittivity": 4.057}, "standard_errors_of_sampling": {"electron_barrier_ev": 0.15, "hole_barrier_ev": 0.113, "insulator_gap_ev": 0.122, "density_g_cm3": 0.065, "optical_permittivity": 0.037}, "partly_crystallised_but_counted_with_the_rest": {"stacks": "2 of 10", "cells_of_the_glass": "1 of 6"}, "definitions": "The barrier for holes is the channel's valence edge less the insulator's, and that for electrons is the insulator's conduction edge less the channel's. By our own rule, the glass's valence edge passes over one filled level for every 20 anions, which in oxides usually puts it 0.2 to 0.7 eV under the highest, and with nitrogen can put it further. Its conduction edge passes over up to as many empty levels that are spread over fewer than ten atoms.", "run_times": ["r²SCAN and HSE06 on the channel's crystal in our DFT code (4 atoms): 11 s on 16 vCPUs (Intel Xeon).", "melt, quench and vibrations of the glass with PET-MAD, 6 runs (95 atoms): 1,414 to 2,015 s each on 4 vCPUs (AMD EPYC).", "r²SCAN relaxation of the glass in our DFT code, 6 runs (95 atoms): 332 to 1,106 s each on 16 vCPUs (Intel Xeon).", "levels of the glass in our DFT code, once with HSE06 and twice with dielectric-dependent PBE0, 6 runs (95 atoms): 405 to 576 s each on 16 vCPUs (Intel Xeon).", "melt and quench of the insulator on the channel with PET-MAD, 10 runs (272 atoms): 841 to 1,545 s each on 16 vCPUs (AMD EPYC, Intel Xeon).", "r²SCAN relaxation of the stack in our DFT code, 10 runs (362 atoms): 567 to 1,617 s each on 16 vCPUs (Intel Xeon)."]}